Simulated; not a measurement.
{"formula": "Na6InBr8", "space_group": "Fm-3m", "property": "relaxed structure and formation energy", "method": {"name": "r²SCAN+rVV10", "program": "dft"}, "notes": ["A learned potential took the relaxation's first steps, and DFT finished it. No distortion of lower symmetry was looked for, except any that an order of spins or orbitals brings, so the crystal may be unstable against one.", "The hull is built from a list of measured and predicted phases of these elements, in the same method. Most of those were relaxed by a learned potential and then loosely by DFT, which in a few left the potential's cell as it was.", "A label such as Br1 counts that element's sites, in the structure's order.", "The formation energy is relative to bcc Na, fcc In and solid Br₂.", "Our list of phases has no other structure of this formula, so none was compared.", "Its gap is called direct or indirect in the zone of the magnetic cell, which is twice as large as the crystal's primitive cell and folds its bands.", "r²SCAN+rVV10 can choose the wrong magnetic order, or give one to a crystal that really has none."], "caution": "Some of these results are doubtful; see the notes after them.", "values": {"formation_energy_eV_per_atom": -1.584, "energy_above_hull_meV_per_atom": 40, "cohesive_energy_eV_per_atom": 3.0, "band_gap_eV": 0.15, "gap_is_direct": false, "least_direct_gap_eV": 0.52, "density_g_per_cm3": 3.61, "volume_Å3_per_atom": 27.34, "magnetic_order": "antiferromagnetic", "kind_of_order_is_decided_in_this_method": true, "net_moment_μB_per_formula_unit": 0.0, "dimensions_of_bonding": 3, "is_polar": false, "nearest_neighbours_Å": {"In–Br": 2.91, "Na–Br": 2.95}, "neighbours": {"Na": "6 Br at 2.95 Å [NaBr₆ octahedron]", "In": "6 Br at 2.91 Å [InBr₆ octahedron]", "Br1": "6 Na at 2.95 Å", "Br2": "1 In at 2.91 Å and 4 Na at 2.95 Å"}, "lowest_mixture_of_other_formulas": [{"formula": "NaBr", "space_group": "Fm-3m", "share_of_atoms": 0.8, "formation_energy_eV_per_atom": -1.8, "structure_is_from": "the Materials Project"}, {"formula": "InBr3", "space_group": "C2/m", "share_of_atoms": 0.111, "formation_energy_eV_per_atom": -1.007, "structure_is_from": "the Materials Project"}, {"formula": "In7Br9", "space_group": "Pa-3", "share_of_atoms": 0.089, "formation_energy_eV_per_atom": -0.812, "structure_is_from": "the Materials Project"}], "energy_above_that_mixture_meV_per_atom": 40}, "structure": {"cell": {"a": 11.794}, "sites": [["Na", "24d", 0, 0.25, 0.25], ["In", "4a", 0, 0, 0], ["Br", "8c", 0.25, 0.25, 0.25], ["Br", "24e", 0.2471, 0, 0]], "relaxed_in": "r²SCAN+rVV10", "before_relaxation": {"source": "a calculated one from the Alexandria database", "space_group": "Fm-3m", "cell": {"a": 12.094}, "sites": [["Na", "24d", 0, 0.25, 0.25], ["In", "4a", 0, 0, 0], ["Br", "8c", 0.25, 0.25, 0.25], ["Br", "24e", 0.2442, 0, 0]]}}, "notes_on_the_results": {"notes": ["Through its 6 Br, Na shares edges with 8 Na and 2 In, and corners with 6 Na (Na–Br–Na 179 to 180°). Through its 6 Br, In shares edges with 12 Na.", "In r²SCAN+rVV10, a gap as narrow as this crystal's is often half the real one, or less."], "on_the_method": {"known_error": "On compounds with a large volume per atom in our tests, it missed measured formation enthalpies by 0.06 eV per atom and volumes by 1.7% on average. Its competing phases and elements may have used any of our builds. Put on one zero, their energies agreed within 0.13 meV per atom in nine of ten, but about one magnetic run in fifty ended in another state."}}, "run_times": {"relaxation_and_ground_state": ["The learned potential PET-MAD, first guess at the structure, which DFT may not use (15 atoms): 18 s on 4 vCPUs (AMD EPYC).", "r²SCAN+rVV10 single point, 3 runs (15 atoms): from 7 s (4×4×4 k-mesh, light settings) to 13 s (4×4×4 k-mesh, spin-polarised, light settings) on 4 vCPUs (Intel Xeon), summing to 30 s.", "r²SCAN+rVV10 single point, 4 runs (spin-polarised): from 7 s (15 atoms, 6×6×6 k-mesh) to 21 s (30 atoms, 64 k-points) on 16 vCPUs, summing to 54 s.", "r²SCAN+rVV10 relaxation (15 atoms, 5×5×5 k-mesh, spin-polarised, 5 steps): 25 s on 16 vCPUs (Intel Xeon).", "r²SCAN+rVV10 single point with band energies, 2 runs (30 atoms, 64 k-points, spin-polarised): 57 s (bands at 42 k-points) and 80 s (bands at 29 k-points) on 16 vCPUs (Intel Xeon).", "Together these used 61 vCPU-minutes."]}}